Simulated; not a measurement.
{"formula": "Rb3Ac2US6", "space_group": "C2/m", "property": "band gap", "method": {"name": "HSE06, without phonons or spin–orbit coupling", "program": "dft", "known_error": "We have no test on such magnets, and in our tests on four magnetic dioxides of actinides HSE06 missed the measured gap by 0.3 eV on average."}, "notes": ["The least direct gap is taken within one spin.", "HSE06's band edges were sought on its k-mesh, at points where the ground state's bands lie at or near their edges, and where its own levels pointed to a narrower gap. So a place that symmetry doesn't fix is usually taken from those bands, and is only rough.", "Spin–orbit coupling, which is left out, splits a partly filled f shell, and may change this gap markedly.", "Coordinates of k are in the reciprocal axes of the conventional cell.", "The remaining notes are on the crystal's structure and ground state.", "A partly filled 5f shell has several states in r²SCAN, and a calculation can end in one that is up to 0.1 eV per atom above the lowest, with another gap and another ranking of the magnetic orders.", "The ground state's moments on uranium are the spins alone, without the orbital moments that spin–orbit coupling brings. The real moments on uranium, and their order, may be quite different, or they may vanish.", "r²SCAN puts the filled 5f levels of uranium too high and the empty ones too low, so the real gap may be much wider than r²SCAN's.", "r²SCAN+rVV10 can choose the wrong magnetic order, or give one to a crystal that really has none."], "caution": "The crystal's structure or ground state is in some doubt; see the notes after the results.", "structure": {"cell": {"a": 7.547, "b": 13.072, "c": 8.024, "beta": 108.29}, "sites": [["Rb", "2a", 0, 0, 0], ["Rb", "4g", 0, 0.3321, 0], ["Ac", "4h", 0, 0.1665, 0.5], ["U", "2d", 0, 0.5, 0.5], ["S", "4i", 0.2472, 0, 0.7041], ["S", "8j", 0.2285, 0.3395, 0.7041]], "relaxed_in": "r²SCAN+rVV10", "starting_structure": "a calculated one from the Alexandria database"}, "values": {"band_gap_eV": 1.26, "gap_type": "indirect, but nearly direct", "valence_top_at": "near k = (0.67, 0, −0.56)", "conduction_bottom_at": "zone-boundary point k = (0, 1, 0)", "least_direct_gap_eV": 1.28, "least_direct_gap_at": "zone-boundary point k = (0, 1, 0)", "band_gap_with_spin_orbit_eV": null}, "ground_state": {"method": "r²SCAN+rVV10", "program": "dft", "energy_above_hull_meV_per_atom": 10, "band_gap_eV": 0.32, "band_gap_with_spin_orbit_eV": 0.26, "magnetic_order": "ferromagnetic", "kind_of_order_is_decided_in_this_method": false}, "notes_on_the_results": {"notes": ["Both edges belong to the majority spin.", "HSE06 with spin–orbit coupling isn't set up here for magnets. The change that the coupling makes in r²SCAN+rVV10 would leave a gap of 1.20 eV, but what it does to this partly filled shell there needn't hold in HSE06.", "The remaining notes are on the crystal's structure and ground state.", "The magnetic order is undecided, since the lowest states are too close to rank with confidence.", "The gap depends on the order: in r²SCAN+rVV10 and on the same k-points, another state, with opposed spins and no net moment, has a gap that is 0.08 eV wider."]}, "run_times": {"this_property": ["HSE06 single point with band energies, 2 runs (12 atoms, 3×3×3 k-mesh, bands at 6 k-points, spin-polarised): 7.1 to 9.7 min each on 32 vCPUs (Intel Xeon).", "PBEsol+U single point, 2 runs (12 atoms, 8 k-points, spin-polarised): 36 s to 4.1 min each on 4 vCPUs (Intel Xeon).", "PBEsol+U search for the lowest filling of the orbitals (12 atoms, 8 k-points, spin-polarised, light settings): 4.1 min on 4 vCPUs (Intel Xeon).", "Together these used 9.5 vCPU-hours."]}}